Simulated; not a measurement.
{"formula": "Mg3HfPd12", "space_group": "P4/mmm", "property": "Bader charges", "method": {"name": "r²SCAN, with Bader's analysis of the density", "program": "our DFT code", "known_error": "In our tests on over 100 crystals, our DFT code's and VASP's mean charges of an element differed by 0.01 e in the median, and by about 0.3 e at most, in perchlorates, where our DFT code's match a calculation with all the electrons."}, "notes": ["A Bader charge is not an oxidation state: in a salt it's usually smaller, and in an alloy it also counts how the atoms share the space.", "Our own script averages the atoms' charges, and gives any maximum of the density on a bond between two like atoms of a non-metal or metalloid to those atoms.", "Electrons between the atoms, as in an electride, count as an atom's unless the density has a maximum there.", "The values leave out spin–orbit coupling."], "structure": {"cell": {"a": 3.959, "c": 15.688}, "sites": [["Mg", "1a", 0, 0, 0], ["Mg", "2g", 0, 0, 0.2477], ["Hf", "1b", 0, 0, 0.5], ["Pd", "1c", 0.5, 0.5, 0], ["Pd", "1d", 0.5, 0.5, 0.5], ["Pd", "2h", 0.5, 0.5, 0.2487], ["Pd", "4i", 0, 0.5, 0.124], ["Pd", "4i", 0, 0.5, 0.3746]], "relaxed_in": "r²SCAN", "starting_structure": "a calculated one from the Alexandria database"}, "values": {"mean_charges_e": {"Mg": 1.62, "Hf": 1.86, "Pd": -0.56}, "mean_basin_volumes_Å3": {"Mg": 5.4, "Hf": 12.2, "Pd": 18.1}}, "ground_state": {"method": "r²SCAN", "program": "our DFT code", "energy_above_hull_meV_per_atom": 10, "magnetic_order": "none"}, "run_times": {"this_property": ["Our DFT code, r²SCAN single point with Bader charges (16 atoms, 864 k-points): 26 s on 16 vCPUs (Intel Xeon)."]}}